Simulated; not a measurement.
{"formula": "Ca3Zn8In", "space_group": "R3m", "property": "optical response and colour of a metal", "method": {"name": "r²SCAN", "program": "dft", "known_error": "In our tests on 21 metals, its reflectance near 633 nm missed the measured one by 4 percentage points in the median, but by 19 to 28 in copper, TiN and AuAl₂, and in an earlier test by 38 in VN."}, "notes": ["The spectrum is that of independent particles, without local fields or spin–orbit coupling. The free electrons' damping isn't calculated, but taken as 0.1 eV. The transitions between bands are smeared by 0.1 eV, and their lifetimes, which would smooth peaks and dips, are left out.", "A reflectance is a flat surface's at normal incidence, and the colour is that of its mirror reflection in daylight. They and ε are means over polarisations. The film is free-standing and has that mean ε, and the sunlight is AM1.5G. The sphere is far smaller than the wavelength, and a value for a range is a mean over photon energy.", "The lowest plasmon is taken as the first energy at which ε₁ rises through zero with an ε₂ under 2, or under 5 if that zero is sharp. The strongest peak of energy loss can lie far higher. Over 8 eV ε₁ often grazes zero, so the plasmon can be many eV wide, and another zero could have counted. Its energy hasn't been tested against measurement."], "structure": {"cell": {"a": 5.451, "c": 26.574}, "sites": [["Ca", "3a", 0, 0, 0], ["Ca", "3a", 0, 0, 0.1255], ["Ca", "3a", 0, 0, 0.5042], ["Zn", "3a", 0, 0, 0.3142], ["Zn", "3a", 0, 0, 0.8145], ["Zn", "9b", 0.1651, 0.8349, 0.3972], ["Zn", "9b", 0.166, 0.834, 0.8965], ["In", "3a", 0, 0, 0.6293]], "relaxed_in": "r²SCAN", "starting_structure": "a calculated one from the Alexandria database"}, "values": {"unscreened_plasma_energy_of_free_electrons_eV": 4.44, "least_unscreened_plasma_energy_over_polarisations_eV": 4.33, "polarisation_of_plasmon_and_onset": "none, as they are those of the mean ε", "lowest_plasmon_eV": 11.71, "interband_onset_eV": null, "reflectance_percent": {"450 nm": 80, "550 nm": 80, "633 nm": 78, "650 nm": 77}, "permittivity_at_633_nm": {"ε1": -26, "ε2": 25}, "interband_ε2": {"0.5 eV": 145, "0.75 eV": 91, "1 eV": 59, "1.25 eV": 40, "1.5 eV": 36, "2 eV": 23, "3 eV": 5.7, "5 eV": 3.9}, "plasmonic_quality_−ε1/ε2_at_633_nm": 1.0, "colour_CIELAB": {"L*": 91, "a*": -1, "b*": 0, "C*": 1}, "sunlight_absorbed_by_an_opaque_piece_percent": 22, "daylight_through_a_10_nm_film_percent": 18, "width_of_hyperbolic_range_eV": 0.0, "absorption_of_a_small_sphere_in_water_um2_per_um3": {"400 to 700 nm": 10, "700 to 1350 nm": 2.7}, "mean_interband_ε2_from_800_to_2500_nm": 68}, "ground_state": {"method": "r²SCAN", "program": "dft", "energy_above_hull_meV_per_atom": 91, "magnetic_order": "none"}, "notes_on_the_results": {"notes": ["The free electrons' plasma energy is 4.44 eV (4.5 across c and 4.3 along c). With the transitions between bands, the lowest plasmon lies at 11.71 eV, where the mean ε₁ rises through zero and ε₂, with the free electrons' part, is 0.48.", "The mean ε₂ of the transitions between bands is already over 1 at 0.3 eV, the lowest energy that is looked at, so no onset is given. A clear window, in which it stays under 1 just above the plasmon, is looked for only where the plasmon lies under 5 eV.", "At 633 nm, depending on the polarisation, it reflects 79% across c and 77% along c, a contrast of 2 points.", "The absorption of a small sphere of it in water has no strong, clear peak between 0.5 and 5 eV, but rises to 137 μm² per μm³ by 5 eV. The sphere's plasmon needs ε₁ near −3.5 and a small ε₂."]}, "run_times": {"this_property": ["r²SCAN single point with independent-particle optics (12 atoms, 256 k-points, 157 bands, k·p interpolation between the k-points): 97 s on 4 vCPUs (AMD EPYC)."]}}